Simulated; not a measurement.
{"formula": "TiCoRuAl", "space_group": "F-43m", "property": "Bader charges", "method": {"name": "r²SCAN, with Bader's analysis of the density", "program": "our DFT code", "known_error": "In our tests on over 100 crystals, our DFT code's and VASP's mean charges of an element differed by 0.01 e in the median, and by about 0.3 e at most, in perchlorates, where our DFT code's match a calculation with all the electrons."}, "notes": ["A Bader charge is not an oxidation state: in a salt it's usually smaller, and in an alloy it also counts how the atoms share the space.", "Our own script averages the atoms' charges, and gives any maximum of the density on a bond between two like atoms of a non-metal or metalloid to those atoms.", "The remaining notes are on the crystal's structure and ground state.", "In an intermetallic compound, boride, carbide or silicide of a transition metal, the gap in r²SCAN can be too wide as well as too narrow."], "values": {"mean_charges_e": {"Ti": 1.45, "Co": -1.15, "Ru": -2.15, "Al": 1.85}, "mean_basin_volumes_Å3": {"Ti": 8.8, "Co": 15.5, "Ru": 21.7, "Al": 5.8}}, "structure": {"cell": {"a": 5.917}, "sites": [["Ti", "4a", 0, 0, 0], ["Co", "4c", 0.25, 0.25, 0.25], ["Ru", "4d", 0.75, 0.75, 0.75], ["Al", "4b", 0.5, 0.5, 0.5]], "relaxed_in": "r²SCAN", "starting_structure": "a calculated one, made by putting other elements into a structure from the Materials Project or the Crystallography Open Database and relaxing it with the learned potential PET-OMat"}, "ground_state": {"method": "r²SCAN", "program": "our DFT code", "energy_above_hull_meV_per_atom": 0, "magnetic_order": "none"}, "run_times": {"this_property": ["Our DFT code, r²SCAN single point with Bader charges (4 atoms, 9×9×9 k-mesh): 6 s on 4 vCPUs (AMD EPYC)."]}}